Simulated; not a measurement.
{"formula": "CaFeRuB2", "space_group": "I-4m2", "property": "magnetic ground state among collinear orders", "method": {"name": "r²SCAN", "program": "our DFT code", "known_error": "On metals of V to Ni other than oxides and halides in our tests, it told rightly whether a magnet has a net moment or is an antiferromagnet in 82 of 96, made strong magnets' net moments 14% too large on average, and gave moments to 13 of 22 that have no magnetic order. Its competing phases and elements may have used any of our builds. Put on one zero, their energies agreed within 0.13 meV per atom in nine of ten, but about one magnetic run in fifty ended in another state."}, "notes": ["The moments are spins alone, and a site's is that within a sphere whose radius is about 0.4 of its atom's shortest bond.", "Moments that are too large can reverse the polarisation's sign, as they do in iron.", "r²SCAN puts the magnetic metals Cr, Fe and Co too low in energy beside many of their compounds, so one that has been made can seem unstable, most of all where that element is among its competing phases.", "In our tests r²SCAN made most magnetic metals' net moments too large, a few by over half. A weak moment can be several times too large, and even a large one may not be real."], "caution": "Some of these results are doubtful; see the notes after them.", "structure": {"cell": {"a": 3.772, "c": 10.093}, "sites": [["Ca", "2a", 0, 0, 0], ["Fe", "2c", 0, 0.5, 0.25], ["Ru", "2d", 0, 0.5, 0.75], ["B", "4e", 0, 0, 0.3294]], "relaxed_in": "r²SCAN", "starting_structure": "a calculated one from the Alexandria database"}, "values": {"magnetic_order": "ferromagnetic", "kind_of_order_is_decided_in_this_method": true, "net_moment_μB_per_formula_unit": 1.96, "magnetisation_T": 0.32, "site_moments_μB": {"Fe": 1.87, "Ru": 0.14, "B": -0.08}, "spin_polarisation_at_fermi_level_percent": -70, "list_of_orders": [{"order": "parallel spins", "energy_meV_per_magnetic_atom": 0}, {"order": "spins opposed in none of the Fe–Fe pairs at 3.77 Å and all at 5.71 Å", "energy_meV_per_magnetic_atom": 6.6}, {"order": "spins opposed in 1/4 of the Fe–Fe pairs at 3.77 Å and 1/4 at 5.71 Å", "energy_meV_per_magnetic_atom": 41}, {"order": "spins opposed in all of the Fe–Fe pairs at 3.77 Å and half at 5.71 Å", "energy_meV_per_magnetic_atom": 69}]}, "ground_state": {"method": "r²SCAN", "program": "our DFT code", "energy_above_hull_meV_per_atom": 58}, "repeats": [{"of": "relaxation and ground state", "report": ["VASP relaxed CaFeRuB₂ again in r²SCAN, from our DFT code's structure but with its own starting spins, with VASP's own PAW files and energies of the elements. Our DFT code's values are in brackets.", "It has space group I-4m2, with a = 3.776 Å (3.772 Å), c = 10.071 Å (10.093 Å), and no atom shifted by more than 0.005 Å within the cell.", "Formation energy: −0.307 eV per atom (−0.302).", "Volume: 14.36 Å³ per atom (14.36).", "Gap: 0.00 eV (0.00).", "Net moment: 1.97 μB per formula unit (1.96).", "Largest site moment: 1.86 μB (1.87).", "Magnetism: ferromagnetic, with a net moment of 1.97 μB per formula unit (μ₀M = 0.319 T). The moments within atomic spheres, whose radii are about 0.4 of each atom's shortest bond and so grow with it, are Fe 1.86, Ru 0.14, B −0.08 μB.", "This is the lowest state found from ten collinear starts. On the structure relaxed from parallel spins, rougher runs with fewer k-points give the states these energies in meV per Fe, by the share of Fe–Fe pairs that are opposed: parallel, 0; none at 3.78 Å and all at 5.70 Å, +9.5; 1/4 at 3.78 Å and 1/4 at 5.70 Å, +39; all at 3.78 Å and half at 5.70 Å, +61. With the full k-points, and relaxed only where that promised a gain, the best other state lies 7.7 meV per Fe higher. The list leaves out further states, from +80 up."], "run_times": {"this_calculation": ["VASP, r²SCAN single point, 14 runs: from 44 s (5 atoms, 75 k-points, spin-polarised, light settings) to 9.5 min (10 atoms, 200 k-points, spin-polarised, light settings) on 4 vCPUs, summing to 63 min.", "VASP, r²SCAN single point, 4 runs (spin-polarised): from 4.2 min (10 atoms, 288 k-points, light settings) to 13 min (10 atoms, 392 k-points) on 16 vCPUs, summing to 34 min.", "The learned potential PET-OMat, finite-difference Hessian to precondition DFT's relaxation, 3 runs: from 13 s (5 atoms) to 15 s (10 atoms) on 4 vCPUs (AMD EPYC), summing to 41 s.", "VASP, r²SCAN relaxation, 3 runs (spin-polarised): from 2.2 min (5 atoms, 256 k-points, 3 steps) to 22 min (10 atoms, 144 k-points, 5 steps) on 16 vCPUs (AMD EPYC), summing to 38 min.", "VASP, r²SCAN single point with band energies (5 atoms, 784 k-points, bands at 153 k-points, spin-polarised): 4.3 min on 16 vCPUs (AMD EPYC).", "Together these used 25 vCPU-hours."]}}], "notes_on_the_results": {"notes": ["By their coarse meshes of k-points, the list's energies can be several meV off.", "The polarisation is averaged over about 0.1 eV, and is negative since it favours the minority spin.", "This is the lowest state found from ten collinear starts. The list's distances and energies, per Fe, are from rougher runs with fewer k-points, on the structure relaxed from parallel spins. With the full k-points, and relaxed only where that promised a gain, the best other state lies 7.9 meV per Fe higher. The list leaves out further states, from +87 up."]}}